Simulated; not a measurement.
{"formula": "WO(PO4)", "space_group": "C2/c", "property": "effective masses", "method": {"name": "r²SCAN+U without spin–orbit coupling or phonons, as the bare bands' conductivity masses, averaged over each edge's carriers at 300 K", "program": "The DFT code and BoltzTraP2 26.3.1"}, "notes": ["A carrier's mass is the harmonic mean over directions.", "The distance to the next band is the least at one k-point, among the states within 0.1 eV of the edge.", "Spin–orbit coupling on its heavy atoms can change the masses markedly.", "The moments are held in their order, which a real crystal may have lost at 300 K. Another order, even of nearly the same energy, can halve or double a heavy mass.", "These masses can depend strongly on the U, and with the same U two codes differed by a quarter in one of our tests. Real carriers in such a crystal may hop as small polarons, which are left out.", "The remaining notes are on the crystal's structure and ground state.", "The gap in r²SCAN+U may be too narrow, but a U on Mo or W can also open a gap in a crystal that is really a metal.", "The magnetic orders were compared without spin–orbit coupling, which is strong on W, and can change which is lowest.", "r²SCAN+U can choose the wrong magnetic order, or give one to a crystal that really has none.", "A U can give moments to a compound with one d electron that really has none, as it does the metal SrVO₃, and VO₂, whose ions really pair."], "caution": "Some of these results are doubtful; see the notes after them.", "structure": {"cell": {"a": 7.436, "b": 7.293, "c": 7.34, "beta": 120.05}, "sites": [["W", "4a", 0, 0, 0], ["P", "4e", 0, 0.3836, 0.25], ["O", "4e", 0, 0.9372, 0.25], ["O", "8f", -0.0076, 0.2613, 0.0761], ["O", "8f", 0.1897, 0.5095, 0.3415]], "relaxed_in": "r²SCAN+U (U = 3 eV on W)", "starting_structure": "a calculated one from the Alexandria database"}, "values": {"electron_mass_mₑ": 1.2, "electron_masses_by_direction_mₑ": {"along c": 0.6, "normal to the bc plane": 1.2, "along b": 14}, "electron_density_of_states_mass_mₑ": 1.7, "effective_density_of_conduction_states_at_300_K_per_cm3": 5.5e+19, "distance_to_the_next_conduction_band_of_its_spin_eV": 0.09, "hole_mass_mₑ": 5.1, "hole_masses_by_direction_mₑ": {"at 10° from the normal to the bc plane": 2.7, "along b": 7.3, "at 10° from c": 13}, "hole_density_of_states_mass_mₑ": 8.5, "effective_density_of_valence_states_at_300_K_per_cm3": 6.2e+20, "distance_to_the_next_valence_band_of_its_spin_eV": 0.0}, "ground_state": {"method": "r²SCAN+U", "program": "dft", "energy_above_hull_meV_per_atom": 15, "magnetic_order": "antiferromagnetic"}, "notes_on_the_results": {"notes": ["The magnetic cell is twice as large as the crystal's primitive cell. That folds the bands, so the next band can be the same one, brought from another wavevector.", "The remaining notes are on the crystal's structure and ground state.", "The crystal lies 15 meV per atom above another structure of this formula, one from the Materials Project in space group P2_12_12_1."], "on_the_method": {"known_error": "We have no test on magnets or on bands as narrow as its holes', whose masses depend strongly on the functional and the U, and whose real carriers often hop as small polarons."}}, "run_times": {"this_property": ["r²SCAN+U single point with band energies, 6 runs (28 atoms, 120 k-points, spin-polarised): from 20 s (bands at 5 k-points) to 68 s (bands at 320 k-points) on 16 vCPUs (AMD EPYC), summing to 5.0 min.", "BoltzTraP2, band interpolation and Boltzmann transport (28 atoms, 8 bands, 562 irreducible k-points): 16 s on 4 vCPUs (AMD EPYC).", "Together these used 80 vCPU-minutes."]}}